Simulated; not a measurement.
{"material": "amorphous SiO₂/largely crystalline HfO₂ with an oxide layer of 75% B and 25% Zr", "family": "dipole layers between amorphous silica and largely crystalline hafnia", "design": {"dopant": "B", "codopant": "Zr", "share": 25}, "added_cations_1e14_per_cm2": {"B": 5.44, "Zr": 1.81}, "method": "Learned potentials made this structure. NEP89 quenched the two films, and PET-MAD relaxed them, and then, with every mass set to 25 u, melted the middle of the stack at 5000 K, held it at 3200 K for 4.5 ps, cooled it to 1400 K in 9 ps and then to 100 K, and relaxed it. r²SCAN at 500 eV (PAW, Γ point, dipole correction) then relaxed it for up to 12 steps, towards 0.12 eV/Å. Atoms tagged 0 stayed where the potentials put them, and those tagged 2 moved as one body. The undoped stacks' and crystalline oxides' values were calculated beforehand in the DFT code, with the same PAW files. A threshold shift is the vacuum step of a blank, which is the same stack with a layer of HfO₂, less this stack's.", "check_against_measurements": "This method missed its check: for six elements, differences between mean shifts were 0.32 V off, where 0.25 was allowed and predicting no change gives 0.44. That supports a large change's direction, and not its size. The other quantities are unchecked. No measured shift was compared for B. No measured shift was compared for Zr.", "limits": "There is no silicon channel, gate metal or fixed charge, and the layer was put at the interface by hand. The potentials have no explicit long-range electrostatics. PET-MAD's energies favour large dipoles more than r²SCAN's do, so it probably exaggerates differences between layers. The slab's free faces can set its gap. The melt's height is fixed by an assumed volume for each oxide, which the added thickness mostly repeats.", "note": "This is one small glass. Its step scatters from glass to glass by 0.6 to 1.2 V, depending on the layer, so only the mean of many is a prediction. A state's shares are as the DFT code divides it among the atoms, and another division would give other shares.", "zero_of_the_shifts": "The blank only adds HfO₂ to HfO₂, which should shift nothing, yet its vacuum step lies 0.26 ± 0.05 V from that of the stack with no layer, for an unknown cause. So the zero of these shifts is unsure by about that much, and those from the blank were mostly more negative than the measured ones. This layer's mean shift is negative from the blank and positive from the stack with no layer, so the calculation doesn't show which way it moves a threshold.", "threshold_shift_of_all_cells_V": {"mean": -0.006, "standard_error": 0.083, "cells": 126, "mean_from_the_stack_with_no_layer": 0.252}, "r2SCAN": {"vacuum_step_hafnia_less_silica_eV": -2.336, "slab_gap_eV": 3.744, "highest_filled_state_shares": {"Si": 0.02, "O": 0.95, "Hf": 0.02, "Zr": 0.0, "B": 0.0}, "lowest_empty_state_shares": {"Si": 0.0, "O": 0.4, "Hf": 0.6, "Zr": 0.01, "B": 0.0}, "threshold_shift_V": 1.714, "largest_force_left_eV_per_angstrom": 0.066, "dopants": {"B": {"effective_coordination_number": 2.97, "oxygen_bond_angstrom": 1.369, "share_of_its_oxygens_on_Si": 0.31, "share_of_its_oxygens_on_Hf": 0.56}, "Zr": {"effective_coordination_number": 4.96, "oxygen_bond_angstrom": 2.057, "share_of_its_oxygens_on_Si": 0.1, "share_of_its_oxygens_on_Hf": 0.8}}, "Si_O_Si_bridges": 43, "oxygens_on_one_Si": 10, "O_O_bonds": 0}, "structure_from_the_learned_potentials": {"cell_angstrom": [10.5, 10.5, 29.0], "elements": "Si O O Si Si O O O O Si O O O Si O Si O Si O O O O Si O Si Si Si Si O O Si O O O Si Si Si Si O O O O Si O O O Si O O O O O O O O Si O O O O O O O O O Si O Si O Si O Si O O O Hf O O Hf O Hf Hf Hf O O Hf Hf O Hf O O O Hf O Hf O O O O O Hf Hf O O Hf O Hf O O O O O O Hf Hf O O Hf O O O O O Hf O Hf O O O Hf O Hf O O O Hf Hf O O Hf O O O O O O Zr B O O O Zr B O O B O O O B O B B O O", "tags": "011110101110101011011100011100110011010010000101001111111101111000100001212211212121211222211211112122212211112111122122121122222212211212112121111111111111111111111", "positions_angstrom": [[6.169, 8.598, 8.523], [10.267, 0.178, 11.978], [9.644, 3.043, 9.874], [9.232, 10.069, 10.896], [7.564, 5.636, 11.536], [3.147, 6.063, 6.764], [3.647, 5.317, 10.003], [7.966, 6.501, 6.021], [5.34, 8.21, 9.904], [6.835, 9.947, 12.85], [9.02, 4.948, 11.459], [3.481, 0.656, 8.184], [2.482, 7.281, 14.069], [1.668, 5.991, 7.454], [5.783, 8.75, 12.553], [1.436, 3.488, 6.155], [2.873, 0.006, 14.178], [3.114, 1.511, 13.557], [7.749, 8.847, 8.715], [1.383, 4.912, 14.028], [5.03, 1.271, 10.198], [1.822, 6.61, 11.615], [9.06, 3.06, 6.501], [9.16, 4.525, 7.145], [2.323, 1.757, 8.372], [10.22, 3.981, 11.038], [4.861, 5.042, 11.038], [2.115, 5.789, 10.275], [2.502, 4.258, 5.142], [5.231, 5.897, 5.364], [8.67, 7.745, 9.512], [7.024, 5.662, 13.056], [0.892, 1.212, 8.893], [1.892, 6.64, 8.934], [4.856, 8.033, 11.45], [0.755, 3.439, 13.85], [6.396, 6.218, 6.508], [2.182, 7.846, 12.579], [6.425, 4.864, 7.445], [9.197, 1.808, 7.534], [6.413, 4.894, 10.604], [5.918, 7.503, 7.364], [6.14, 3.351, 6.868], [2.119, 2.193, 6.819], [5.834, 2.175, 7.938], [2.93, 2.688, 9.575], [3.899, 4.96, 5.792], [3.373, 8.618, 11.779], [10.445, 3.09, 5.56], [4.702, 3.563, 6.119], [0.898, 8.783, 12.747], [3.056, 1.417, 11.949], [1.027, 4.622, 10.364], [0.181, 3.202, 12.37], [4.802, 6.45, 11.891], [3.888, 2.25, 10.835], [4.454, 3.568, 11.603], [8.996, 0.583, 9.702], [7.493, 2.953, 5.986], [1.901, 2.36, 14.16], [7.817, 7.026, 10.697], [9.771, 8.65, 10.286], [10.112, 3.1, 14.946], [9.209, 6.753, 8.352], [0.376, 6.528, 6.534], [5.028, 0.92, 8.602], [7.78, 9.954, 11.564], [9.854, 1.72, 9.017], [5.696, 10.062, 8.102], [9.309, 6.097, 6.904], [1.32, 4.409, 7.515], [2.588, 5.782, 14.719], [7.472, 10.171, 22.04], [6.338, 1.587, 15.37], [2.218, 2.436, 23.806], [5.723, 3.807, 22.331], [5.711, 8.793, 20.227], [8.493, 1.069, 16.961], [3.974, 6.391, 23.433], [7.252, 0.391, 19.025], [2.222, 3.806, 22.333], [7.708, 2.153, 19.851], [9.222, 9.057, 22.333], [6.078, 4.83, 16.328], [5.725, 5.245, 23.857], [7.318, 7.655, 19.647], [0.592, 7.622, 19.737], [7.471, 7.645, 21.849], [0.474, 6.392, 23.433], [0.469, 7.644, 21.849], [9.222, 7.687, 23.806], [3.848, 8.712, 17.829], [2.186, 10.287, 18.151], [5.724, 10.496, 23.856], [9.76, 2.66, 16.765], [4.669, 1.261, 18.528], [9.2, 8.535, 20.181], [10.336, 5.992, 18.701], [2.219, 7.686, 23.808], [0.402, 1.012, 17.806], [2.221, 9.056, 22.335], [7.474, 6.392, 23.432], [3.967, 7.644, 21.85], [9.651, 9.24, 16.222], [0.472, 1.143, 23.431], [0.472, 10.17, 22.043], [0.546, 2.285, 19.695], [7.919, 5.776, 18.889], [2.287, 1.158, 19.623], [3.135, 0.547, 16.513], [0.468, 2.394, 21.847], [0.548, 9.049, 18.407], [0.824, 3.4, 17.95], [5.915, 5.995, 14.765], [7.674, 8.705, 15.895], [9.222, 10.495, 23.857], [3.966, 2.394, 21.847], [6.044, 4.697, 18.214], [0.474, 4.921, 22.044], [2.223, 10.494, 23.857], [2.137, 3.675, 20.191], [5.72, 2.437, 23.802], [2.322, 8.923, 20.164], [4.017, 7.765, 19.68], [2.225, 5.244, 23.858], [3.973, 1.143, 23.431], [9.219, 2.437, 23.802], [3.972, 4.92, 22.043], [5.72, 7.687, 23.805], [9.222, 3.808, 22.331], [3.984, 4.13, 18.309], [7.473, 1.144, 23.429], [3.972, 10.17, 22.043], [9.274, 3.462, 20.161], [4.065, 5.267, 14.415], [5.722, 9.058, 22.332], [3.91, 2.592, 19.718], [7.468, 2.396, 21.846], [5.516, 6.484, 19.16], [9.229, 10.182, 18.342], [9.223, 5.246, 23.857], [9.482, 0.952, 19.935], [7.473, 4.923, 22.041], [9.061, 4.42, 17.358], [5.812, 9.562, 16.668], [5.768, 3.446, 20.228], [2.09, 4.953, 18.111], [0.171, 9.685, 15.458], [6.079, 0.865, 13.075], [4.938, 7.505, 15.967], [2.362, 6.498, 19.396], [6.23, 1.06, 17.285], [9.138, 5.37, 18.312], [7.636, 9.597, 14.178], [6.981, 2.892, 18.116], [4.836, 8.558, 16.772], [1.474, 9.606, 15.953], [7.899, 8.555, 17.99], [2.246, 5.731, 16.335], [2.537, 10.416, 15.489], [10.468, 10.336, 14.282], [5.67, 1.542, 14.205], [0.254, 9.939, 13.007], [7.608, 6.918, 15.422], [4.456, 2.167, 14.135]]}, "structure_after_r2SCAN": {"cell_angstrom": [10.5, 10.5, 29.0], "elements": "Si O O Si Si O O O O Si O O O Si O Si O Si O O O O Si O Si Si Si Si O O Si O O O Si Si Si Si O O O O Si O O O Si O O O O O O O O Si O O O O O O O O O Si O Si O Si O Si O O O Hf O O Hf O Hf Hf Hf O O Hf Hf O Hf O O O Hf O Hf O O O O O Hf Hf O O Hf O Hf O O O O O O Hf Hf O O Hf O O O O O Hf O Hf O O O Hf O Hf O O O Hf Hf O O Hf O O O O O O Zr B O O O Zr B O O B O O O B O B B O O", "tags": "011110101110101011011100011100110011010010000101001111111101111000100001212211212121211222211211112122212211112111122122121122222212211212112121111111111111111111111", "positions_angstrom": [[6.169, 8.598, 8.523], [10.484, 0.07, 11.986], [9.747, 3.043, 9.9], [9.401, 10.03, 10.909], [7.746, 5.601, 11.493], [3.147, 6.063, 6.764], [3.823, 5.319, 9.868], [7.966, 6.501, 6.021], [5.431, 8.211, 9.939], [7.09, 9.741, 12.947], [9.229, 4.962, 11.465], [3.481, 0.656, 8.184], [2.765, 7.193, 14.09], [1.668, 5.991, 7.454], [6.039, 8.552, 12.629], [1.436, 3.488, 6.155], [3.29, -0.07, 14.114], [3.416, 1.46, 13.545], [7.749, 8.847, 8.715], [1.801, 4.801, 14.054], [5.085, 1.263, 10.189], [2.115, 6.521, 11.614], [9.06, 3.06, 6.501], [9.16, 4.525, 7.145], [2.323, 1.757, 8.372], [10.403, 3.96, 11.044], [5.017, 5.018, 10.941], [2.286, 5.758, 10.22], [2.502, 4.258, 5.142], [5.231, 5.897, 5.364], [8.709, 7.77, 9.489], [7.247, 5.637, 13.024], [0.892, 1.212, 8.893], [1.892, 6.64, 8.934], [5.048, 7.969, 11.497], [1.08, 3.376, 13.847], [6.396, 6.218, 6.508], [2.421, 7.749, 12.601], [6.425, 4.864, 7.445], [9.197, 1.808, 7.534], [6.591, 4.832, 10.587], [5.918, 7.503, 7.364], [6.14, 3.351, 6.868], [2.119, 2.193, 6.819], [5.834, 2.175, 7.938], [2.961, 2.679, 9.57], [3.899, 4.96, 5.792], [3.596, 8.593, 11.867], [10.445, 3.09, 5.56], [4.702, 3.563, 6.119], [1.093, 8.632, 12.722], [3.201, 1.42, 11.955], [1.203, 4.588, 10.353], [0.428, 3.208, 12.386], [4.957, 6.377, 11.837], [3.954, 2.258, 10.801], [4.543, 3.579, 11.536], [9.046, 0.601, 9.791], [7.493, 2.953, 5.986], [2.184, 2.251, 14.197], [7.925, 7.017, 10.696], [9.879, 8.649, 10.191], [10.458, 3.072, 14.976], [9.209, 6.753, 8.352], [0.376, 6.528, 6.534], [5.028, 0.92, 8.602], [8.0, 9.822, 11.647], [9.854, 1.72, 9.017], [5.696, 10.062, 8.102], [9.309, 6.097, 6.904], [1.32, 4.409, 7.515], [2.983, 5.702, 14.734], [8.215, 9.987, 22.061], [6.668, 1.581, 15.376], [2.961, 2.251, 23.827], [6.465, 3.622, 22.352], [6.433, 8.633, 20.261], [9.144, 0.907, 16.917], [4.717, 6.206, 23.454], [7.959, 0.273, 19.036], [2.965, 3.621, 22.354], [8.419, 2.019, 19.858], [9.964, 8.873, 22.354], [6.59, 4.705, 16.356], [6.468, 5.061, 23.878], [8.036, 7.49, 19.678], [1.31, 7.482, 19.759], [8.214, 7.461, 21.87], [1.217, 6.208, 23.454], [1.212, 7.46, 21.87], [9.965, 7.502, 23.828], [4.507, 8.611, 17.87], [2.821, 10.132, 18.113], [6.467, 10.311, 23.877], [10.368, 2.559, 16.796], [5.394, 1.202, 18.457], [9.919, 8.38, 20.208], [11.054, 5.831, 18.786], [2.962, 7.501, 23.83], [1.065, 0.859, 17.798], [2.964, 8.872, 22.356], [8.217, 6.207, 23.454], [4.71, 7.46, 21.871], [10.212, 9.041, 16.197], [1.215, 0.958, 23.452], [1.215, 9.985, 22.064], [1.262, 2.117, 19.695], [8.627, 5.617, 18.964], [3.01, 0.999, 19.583], [3.757, 0.309, 16.45], [1.211, 2.209, 21.868], [1.222, 8.876, 18.398], [1.501, 3.244, 17.955], [6.359, 5.911, 14.813], [8.255, 8.471, 15.922], [9.965, 10.311, 23.878], [4.708, 2.209, 21.868], [6.72, 4.557, 18.224], [1.217, 4.737, 22.065], [2.966, 10.31, 23.878], [2.844, 3.503, 20.214], [6.462, 2.252, 23.823], [3.022, 8.765, 20.196], [4.73, 7.634, 19.696], [2.968, 5.059, 23.879], [4.715, 0.958, 23.452], [9.962, 2.252, 23.824], [4.715, 4.736, 22.064], [6.463, 7.502, 23.826], [9.965, 3.623, 22.352], [4.67, 4.01, 18.369], [8.216, 0.959, 23.451], [4.714, 9.985, 22.064], [10.012, 3.305, 20.182], [4.487, 5.259, 14.446], [6.464, 8.873, 22.353], [4.624, 2.442, 19.719], [8.21, 2.212, 21.867], [6.218, 6.367, 19.13], [9.886, 10.03, 18.328], [9.966, 5.061, 23.878], [10.196, 0.801, 19.924], [8.216, 4.738, 22.062], [9.774, 4.351, 17.375], [6.491, 9.465, 16.771], [6.505, 3.27, 20.234], [2.752, 4.81, 18.135], [0.69, 9.554, 15.42], [6.303, 0.631, 13.19], [5.542, 7.5, 15.944], [3.084, 6.357, 19.407], [6.944, 0.974, 17.234], [9.85, 5.239, 18.379], [7.955, 9.381, 14.236], [7.766, 2.789, 18.096], [5.478, 8.513, 16.814], [1.99, 9.486, 15.904], [8.565, 8.384, 18.022], [2.737, 5.627, 16.372], [3.06, 10.265, 15.433], [10.908, 10.252, 14.283], [5.956, 1.447, 14.234], [0.525, 9.829, 12.989], [8.155, 6.695, 15.436], [4.772, 2.128, 14.096]]}, "run_times": ["melt and quench of 2 cells with the learned potential PET-MAD, 64 runs (165 atoms): 2,003 to 8,393 s each on 4 vCPUs (AMD EPYC, Intel Xeon).", "r²SCAN relaxation, 128 runs (165 atoms): 113 to 844 s each on 16 vCPUs (AMD EPYC, Intel Xeon).", "HSE06 single point, 4 runs (165 atoms): 447 to 680 s each on 16 vCPUs (AMD EPYC, Intel Xeon)."]}